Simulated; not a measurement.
{"formula": "SrMnIrO6", "space_group": "P312", "property": "band gap and magnetic moments under pressure", "method": {"name": "r²SCAN+U (U = 1.7 eV on Mn), from cells of slightly less and more volume with the shape and atoms relaxed, at 0 K", "program": "dft", "known_error": "In our tests of r²SCAN on nine mostly stiff crystals without moments, the gap's dE/d ln V was on average 1.0 eV from the measured one and its dE/dP 7 meV per GPa, though a soft crystal's error per GPa can be many times that, and those tests say nothing of a magnet's slopes."}, "notes": ["The slopes leave out spin–orbit coupling, which can change them.", "The remaining notes are on the crystal's structure and ground state.", "The magnetic orders were compared without spin–orbit coupling, which is strong on Ir, and can change which is lowest.", "r²SCAN+U can choose the wrong magnetic order, or give one to a crystal that really has none."], "caution": "Some of these results are doubtful; see the notes after them.", "structure": {"cell": {"a": 5.08, "c": 5.366}, "sites": [["Sr", "1a", 0, 0, 0], ["Mn", "1d", "1/3", "2/3", 0.5], ["Ir", "1f", "2/3", "1/3", 0.5], ["O", "6l", 0.0045, 0.379, 0.6961]], "relaxed_in": "r²SCAN+U (U = 1.7 eV on Mn)", "starting_structure": "a calculated one from the Alexandria database"}, "values": {"gap_slope_with_pressure_meV_per_GPa": -2.4, "gap_slope_with_log_volume_eV": 0.24, "least_direct_gap_slope_with_log_volume_eV": 0.11, "log_moment_slope_with_log_volume": 0.35, "hydrostatic_bulk_modulus_GPa": 100}, "ground_state": {"method": "r²SCAN+U", "program": "dft", "energy_above_hull_meV_per_atom": 0, "band_gap_eV": 0.63, "band_gap_with_spin_orbit_eV": 0.55, "magnetic_order": "antiferromagnetic"}, "notes_on_the_results": {"notes": ["With 2% less and more volume (steps of 0.02 in ln V), and the shape and atoms relaxed, in the same magnetic order, the pressure changes by +2.09 and −1.92 GPa, which is a bulk modulus of 100 GPa. Each 1% of volume changes a by 0.18% and c by 0.65%.", "The r²SCAN+U gap changes by −5 meV when squeezed and by +4 meV when stretched, so dE/d ln V is 0.24 eV and dE/dP is −2.4 meV per GPa.", "The least direct gap changes by −3 meV when squeezed and by +1 meV when stretched, so its dE/d ln V is 0.11 eV and its dE/dP is −1.1 meV per GPa. The two sides differ, so that slope is rough.", "The integral of the spin density's size, which is 0.66 μB per atom, changes by −0.70% when squeezed and by +0.68% when stretched, so d ln m/d ln V is 0.35.", "A slope of under 1 eV in the volume is within the method's error, so even its sign is unsure.", "The remaining notes are on the crystal's structure and ground state.", "The crystal has moments on Ir, which has no U, and in our tests on such compounds the gap in r²SCAN+U was typically a third of HSE06's."]}, "run_times": {"this_property": ["r²SCAN+U relaxation in a fixed cell, 5 runs (18 atoms, 256 k-points, spin-polarised): from 18 s (1 step) to 33 s (4 steps) on 16 vCPUs (AMD EPYC), summing to 2.1 min.", "r²SCAN+U single point with band energies, 3 runs (18 atoms, 256 k-points, bands at 30 k-points, spin-polarised): 21 to 23 s each on 16 vCPUs (AMD EPYC), summing to 67 s.", "Together these used 51 vCPU-minutes."]}}